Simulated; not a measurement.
{"formula": "LuSeAt", "space_group": "Pmmn", "property": "spin–orbit splittings at the band edges", "method": {"name": "r²SCAN with spin–orbit coupling", "program": "dft", "known_error": "In our tests on 11 semiconductors with no atom heavier than tellurium, r²SCAN's split-off energies were typically 5% under the measured ones (in Carrier and Wei, arXiv:cond-mat/0403409), while its gaps are usually too narrow, and its spin splittings have had only one test against measurement (Sakano et al., arXiv:1205.3005)."}, "notes": ["The bands, and so the gap, were made self-consistent with spin–orbit coupling, with no atom moved.", "The crystal has an inversion, which with time reversal keeps every level twofold, so no band's spins are split.", "The remaining notes are on the crystal's structure and ground state.", "Nearly all the compounds of At from which the hull is built are copies of like elements' compounds, so a missing competing phase is likelier than usual.", "Spin–orbit coupling, left out unless a result names it, is strong in At. In our r²SCAN tests it raised four astatides' formation energies by 0.2 eV per At atom, lowered KAtF₄'s by as much, and narrowed the astatides' gaps by up to 0.9 eV.", "The gap in r²SCAN+rVV10 is typically 20 to 30% too narrow, by our tests.", "With spin–orbit coupling a gap in r²SCAN+rVV10 is usually too narrow, so it needn't be nearer the real one than the gap without."], "caution": "Some of these results are doubtful; see the notes after them.", "structure": {"origin_choice": 2, "cell": {"a": 4.156, "b": 5.517, "c": 9.134}, "sites": [["Lu", "2a", 0.25, 0.25, 0.1174], ["Se", "2b", 0.25, 0.75, 0.088], ["At", "2b", 0.25, 0.75, 0.6362]], "relaxed_in": "r²SCAN+rVV10", "starting_structure": "a guess, made by putting other elements into another crystal's structure, with its cell estimated from like compounds, by learned potentials and a fit to DFT's volumes"}, "values": {"r²SCAN_gap_without_the_coupling_eV": 2.27, "r²SCAN_gap_with_the_coupling_eV": 1.69, "valence_top_at": "Γ", "conduction_bottom_at": "Γ", "valence_spin_splitting_meV": 0, "valence_spin_splitting_coefficient_α_eV_Å": 0, "conduction_spin_splitting_meV": 0, "conduction_spin_splitting_coefficient_α_eV_Å": 0}, "ground_state": {"method": "r²SCAN+rVV10", "program": "dft", "energy_above_hull_meV_per_atom": 0, "magnetic_order": "none"}, "notes_on_the_results": {"notes": ["Without the coupling, the valence edge at Γ has three levels within 338 meV. With it, the second pair of levels there lies 277 meV lower than the first, and the third 1.09 eV lower. The closest fit to one threefold level has a split-off energy of 916 meV. That doesn't count as a value, since levels so far apart may be unrelated, and fit by chance.", "Without the coupling, the conduction edge isn't a threefold level that lies clear of the other bands, so it gets no split-off energy."]}, "run_times": {"this_property": ["r²SCAN single point, 2 runs (6 atoms): 19 s (48 k-points) and 45 s (180 k-points) on 4 vCPUs (Intel Xeon).", "r²SCAN single point with band energies, 2 runs (6 atoms, 48 k-points): 16 s (bands at 4 k-points) and 54 s (bands at 80 k-points) on 4 vCPUs (Intel Xeon).", "r²SCAN+SOC single point with band energies (6 atoms, 48 k-points, with a search for the band edges over many further k-points): 4.4 min on 16 vCPUs (Intel Xeon).", "Together these used 80 vCPU-minutes."]}}